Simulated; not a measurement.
{"formula": "CsPaWO6", "space_group": "Imma", "property": "Bader charges", "method": {"name": "r²SCAN, with Bader's analysis of the density", "program": "our DFT code", "known_error": "In our tests on over 100 crystals, our DFT code's and VASP's mean charges of an element differed by 0.01 e in the median, and by about 0.3 e at most, in perchlorates, where our DFT code's match a calculation with all the electrons."}, "notes": ["Sites are numbered by element in the order of the structure's list, and are given only where an element's atoms differ by 0.05 e or more.", "A Bader charge is not an oxidation state: in a salt it's usually smaller, and in an alloy it also counts how the atoms share the space.", "Our own script averages the atoms' charges, and gives any maximum of the density on a bond between two like atoms of a non-metal or metalloid to those atoms.", "The values leave out spin–orbit coupling.", "The remaining notes are on the crystal's structure and ground state.", "Few compounds of Pa have been made, so a missing competing phase is likelier than usual.", "Where empty 5f levels set the gap, that in r²SCAN can be far narrower than a hybrid functional's, and we haven't tested it against measurement.", "With spin–orbit coupling a gap in r²SCAN is usually too narrow, so it needn't be nearer the real one than the gap without."], "structure": {"cell": {"a": 7.453, "b": 7.91, "c": 10.874}, "sites": [["Cs", "4e", 0, 0.25, 0.6135], ["Pa", "4a", 0, 0, 0], ["W", "4c", 0.25, 0.25, 0.25], ["O", "4e", 0, 0.25, 0.2925], ["O", "4e", 0, 0.25, 0.9236], ["O", "16j", 0.2075, 0.0789, 0.1299]], "relaxed_in": "r²SCAN", "starting_structure": "a calculated one from the Alexandria database"}, "values": {"mean_charges_e": {"Cs": 0.92, "Pa": 3.02, "W": 3.21, "O": -1.19}, "charges_of_unlike_sites_e": {"O1": -1.16, "O2": -1.22, "O3": -1.19}, "mean_basin_volumes_Å3": {"Cs": 39.9, "Pa": 15.8, "W": 8.6, "O": 16.0}}, "ground_state": {"method": "r²SCAN", "program": "our DFT code", "energy_above_hull_meV_per_atom": 27, "magnetic_order": "none"}, "run_times": {"this_property": ["Our DFT code, r²SCAN single point with Bader charges (18 atoms, 5×5×5 k-mesh): 53 s on 4 vCPUs (Intel Xeon)."]}}